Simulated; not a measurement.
{"formula": "Mn2Ga", "space_group": "Pnma", "property": "altermagnetism and spin splitting", "method": {"name": "r²SCAN", "program": "The DFT code and BoltzTraP2 26.3.1", "known_error": "Its classing of a given order agreed with a second analysis for all 137 antiferromagnets in our tests, and r²SCAN overstated the largest splitting by 40% in the one metal that we set against photoemission (Yang et al., arXiv:2405.12575)."}, "notes": ["These values belong to the calculated collinear order, which may well not be the real one, and another order would have others.", "The remaining notes are on the crystal's structure and ground state.", "r²SCAN can give a metal moments that are too large, or that the real one lacks, and can choose the wrong order.", "r²SCAN's large moments on Mn made several metals' volumes over 5% too large in our tests."], "caution": "The crystal's structure or ground state is in some doubt; see the notes after the results.", "structure": {"cell": {"a": 5.419, "b": 3.965, "c": 8.044}, "sites": [["Mn", "4c", 0.0806, 0.25, 0.2272], ["Mn", "4c", 0.1549, 0.25, 0.5678], ["Ga", "4c", 0.1848, 0.25, 0.8932]], "relaxed_in": "r²SCAN", "starting_structure": "a calculated one from the Alexandria database"}, "values": {"is_altermagnet": true, "largest_spin_moment_within_a_sphere_μB": 3.61, "wave_type": "d", "mean_splitting_in_the_top_1_eV_of_filled_states_eV": 0.061, "mean_splitting_in_the_bottom_1_eV_of_empty_states_eV": 0.067, "largest_splitting_in_those_filled_states_eV": 0.406, "largest_spin_polarisation_of_a_current_percent": 12, "is_clearly_below_other_sorts_of_order": null, "best_other_order_less_best_altermagnet_meV_per_magnetic_atom": 6.1}, "ground_state": {"method": "r²SCAN", "program": "dft", "energy_above_hull_meV_per_atom": 25, "magnetic_order": "antiferromagnetic"}, "notes_on_the_results": {"notes": ["In the calculated order, spins are opposed in all of the Mn1–Mn1 pairs at 2.73 Å and in 2/3 of the Mn1–Mn2 pairs at 2.76 Å. An element's sites are numbered as they come in the structure. The real crystal's pattern can be another.", "It is an altermagnet, of d-wave type. No translation or inversion takes one spin's atoms to the other's, but a twofold screw rotation does. So the two spins' bands are split, with a sign that changes across two surfaces through Γ. Of the orders that were searched, the best that isn't an altermagnet lies 6.1 meV per Mn higher. An order that alternates from cell to cell is no altermagnet. For each of the 7 distinct ways to double the cell, the one that is most like this order was also run, with no atom moved from this order's own relaxed structure. The lowest of those, which alternates across the (001) planes, lies 27 meV per Mn higher. The energy that is given for the best other order counts the lowest of the doubled cells too.", "The splittings leave out spin–orbit coupling, and are between each band and the same band of the other spin at its k-point. A mean splitting is over a mesh of 1,009 k-points that is skewed to keep off the planes where symmetry allows no splitting. The largest splitting found in the top 1 eV of the filled states is 0.41 eV, between −0.06 and +0.35 eV from the Fermi level, at a point near k = (0.25, 0.46, 0.28). Bands are paired in order of energy, which understates a splitting where they cross. By BoltzTraP2, at 300 K and with one relaxation time for both spins, a current is polarised by up to 12%, one way roughly along [2 0 1] and the other way roughly along [2 0 −1]. Here k is in the reciprocal axes of the conventional cell.", "The remaining notes are on the crystal's structure and ground state.", "Another structure of this formula, one built by analogy with a form of Ni₂Ga, in space group P3m1, lies 7 meV per atom below the crystal."]}, "run_times": {"this_property": ["r²SCAN single point with band energies (12 atoms, 500 k-points, bands at 504 k-points, spin-polarised): 48 s on 16 vCPUs (AMD EPYC).", "BoltzTraP2, band interpolation and Boltzmann transport for one spin (12 atoms, 8 bands, 330 irreducible k-points): 3 s on 16 vCPUs (AMD EPYC).", "r²SCAN single point, 8 runs (spin-polarised): from 16 s (12 atoms, 256 k-points) to 55 s (24 atoms, 128 k-points) on 16 vCPUs (AMD EPYC), summing to 4.5 min.", "Together these used 86 vCPU-minutes."]}}